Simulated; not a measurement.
{"material": "amorphous Sc₀.₇Zn₀.₃O₁.₃₅ on monolayer WS₂", "family": "amorphous insulators on monolayer channels", "design": {"channel": "WS2", "host": "Sc", "guest": "Zn", "share": 0.3, "nitrogen": 0}, "what": "one periodic stack of amorphous Sc₀.₇Zn₀.₃O₁.₃₅ and monolayer WS₂, with two interfaces", "formula": "Sc38W12Zn16H8O77S24", "method": "A stack is periodic, with one perfect trigonal prismatic sheet of 12 formula units between the two faces of a film of the insulator. The film was melted and quenched alone by the learned potential PET-MAD, with every mass set to 25 u, and four hydrogens on each face, which extra anions balance (two H₂O in an oxide). Restraints kept it within 21 Å, the anions apart, and each hydrogen on an anion near its face. That potential, with D3's dispersion, laid the sheet on the film and set the stack's height. Then r²SCAN+rVV10 relaxed its atoms for up to about eight steps at Γ, and r²SCAN at one other k-point lined up the sheet and the film's middle by the potentials at their atoms. The insulator's edges are medians over 6 cells of the glass alone, which PET-MAD quenched and r²SCAN relaxed. They are from PBE0 with 1/ε∞ of exact exchange, in one snapshot of PET-MAD's zero-point and 300 K vibrations. The sheet is cut from the 2H crystal, as r²SCAN+rVV10 relaxes that. Its edges are the free sheet's in HSE06, each moved as spin–orbit coupling moves r²SCAN's. The code is our DFT code, but for the crystal, the spin–orbit shifts and the glass's ε∞, which are VASP's.", "check_against_measurements": {"summary": "This method failed its check, against 20 barriers for holes by photoemission on MoS₂ and WS₂ of one or more layers. A change of insulator was 1.31 eV off (root mean square), where 0.5 was allowed and predicting no change gives 1.28. The values were 1.0 eV off, and the worst, one each of TiO₂ and ZnO, 2.5 eV. Three changes of channel on silica were 0.95 eV off, against 0.57. Six conduction edges by internal photoemission were from 0.4 eV too low to 1.4 eV too high. These figures are from before hydrogen was tethered to the anions in the melt. The channel's gap, which the barrier for electrons subtracts, is unchecked, as are the density, the permittivity and the bonds.", "properties": {}}, "caveats": ["The barriers rest on the dipoles of the film's faces, which the potential and the assumed amount of hydrogen set, and the standard errors leave that out. The potential feels no long-range field, and nothing keeps a film unpolarised. So a stack's barriers are for the film's middle, between faces whose own can differ by 2 eV. An insulator that is grown on a sheet may meet it quite differently, and its screening of the sheet's gap isn't included.", "A stack has a gap if r²SCAN gives it over 0.3 eV at its one k-point. The others are averaged in, and the mean is unsound if they are the majority.", "By our own rule, a cell is partly crystallised if its cations' strongest Bragg peak is over half a perfect crystal's. Glassy ones have 0.15 to 0.4 of it, and some lie between.", "The hybrid's gaps of these glasses can miss those of real films by about 2 eV either way. Silica's is 9.9 eV against a measured 8.9 (Afanas'ev and Stesmans, 2000).", "The quick quench leaves defects in some films, such as molecules of water, or silicon with under four anions."], "this_stack": {"electron_barrier_ev": 2.296, "hole_barrier_ev": 0.837, "r2scan_gap_at_one_k_point_ev": 2.057}, "mean_of_all_stacks": {"electron_barrier_ev": 2.009, "hole_barrier_ev": 1.124, "percent_with_a_gap": 100.0}, "partly_crystallised": false, "strongest_bragg_peak_of_the_cations": 0.21, "closest_pair_across_without_hydrogen": {"atoms": "S–Zn", "angstrom": 2.54}, "hydrogens_on_no_anion": 0, "quench_ps": 15.0, "structure_from_learned_potential": {"lattice_angstrom": [[10.97, 0.0, 0.0], [-5.485, 9.5, 0.0], [0.0, 0.0, 23.945]], "sites_fractional": [["W", 0.1523, 0.653, 0.0625], ["S", 0.8191, 0.3212, 0.9969], ["S", 0.8171, 0.3191, 0.1274], ["W", 0.3156, 0.9835, 0.0614], ["S", 0.9857, 0.6535, 0.998], ["S", 0.9849, 0.6534, 0.1278], ["W", 0.1515, 0.1522, 0.0616], ["S", 0.8184, 0.8195, 0.9972], ["S", 0.8174, 0.8206, 0.127], ["W", 0.3185, 0.4882, 0.0623], ["S", 0.984, 0.1529, 0.9972], ["S", 0.9857, 0.1534, 0.1272], ["W", 0.4845, 0.8197, 0.0619], ["S", 0.1515, 0.4867, 0.9968], ["S", 0.151, 0.486, 0.1278], ["W", 0.4862, 0.3224, 0.0616], ["S", 0.15, 0.9838, 0.9972], ["S", 0.1521, 0.9875, 0.1274], ["W", 0.6508, 0.6528, 0.0624], ["S", 0.3191, 0.3222, 0.9975], ["S", 0.3182, 0.3196, 0.127], ["W", 0.8172, 0.9866, 0.062], ["S", 0.4852, 0.6534, 0.9966], ["S", 0.4848, 0.6538, 0.1278], ["W", 0.6525, 0.1528, 0.0614], ["S", 0.3174, 0.818, 0.9963], ["S", 0.3184, 0.8206, 0.1276], ["W", 0.8181, 0.4867, 0.0627], ["S", 0.4849, 0.1529, 0.9968], ["S", 0.4829, 0.1525, 0.1239], ["W", 0.9851, 0.82, 0.0629], ["S", 0.6533, 0.4884, 0.9971], ["S", 0.6512, 0.4861, 0.1278], ["W", 0.9853, 0.3205, 0.0621], ["S", 0.6511, 0.986, 0.9964], ["S", 0.651, 0.9876, 0.1272], ["Sc", 0.9154, 0.5158, 0.6264], ["O", 0.331, 0.8826, 0.5958], ["O", 0.5858, 0.5723, 0.5297], ["Sc", 0.1922, 0.1682, 0.6212], ["O", 0.9173, 0.9993, 0.8349], ["Sc", 0.1424, 0.4458, 0.8254], ["O", 0.3969, 0.5575, 0.455], ["O", 0.3315, 0.7339, 0.3996], ["Zn", 0.3902, 0.5266, 0.6691], ["O", 0.0897, 0.2677, 0.7583], ["Sc", 0.934, 0.9689, 0.5364], ["O", 0.9753, 0.8267, 0.2384], ["Zn", 0.3233, 0.2978, 0.8962], ["Sc", 0.3673, 0.4166, 0.5182], ["Sc", 0.4575, 0.6186, 0.8124], ["O", 0.5699, 0.2319, 0.6642], ["O", 0.2777, 0.1549, 0.2678], ["O", 0.1408, 0.007, 0.538], ["O", 0.9687, 0.3013, 0.8684], ["Zn", 0.8345, 0.2984, 0.8152], ["O", 0.288, 0.634, 0.8478], ["Sc", 0.3124, 0.763, 0.6654], ["O", 0.1869, 0.4375, 0.2986], ["Sc", 0.1514, 0.4753, 0.5726], ["O", 0.0177, 0.0698, 0.4467], ["Sc", 0.5339, 0.3726, 0.6316], ["Sc", 0.5259, 0.0548, 0.623], ["Sc", 0.9886, 0.2411, 0.4642], ["Sc", 0.0812, 0.4119, 0.7036], ["O", 0.3402, 0.312, 0.6754], ["Sc", 0.8304, 0.8006, 0.8134], ["Sc", 0.0385, 0.5488, 0.4471], ["O", 0.6425, 0.6588, 0.8503], ["O", 0.5186, 0.8084, 0.7818], ["Sc", 0.7968, 0.6425, 0.5438], ["O", 0.6589, 0.2925, 0.7946], ["Sc", 0.1974, 0.2594, 0.3058], ["Sc", 0.3105, 0.5247, 0.3764], ["O", 0.5992, 0.134, 0.5417], ["O", 0.1037, 0.3154, 0.6337], ["O", 0.7926, 0.8008, 0.5913], ["O", 0.334, 0.3571, 0.3646], ["O", 0.7269, 0.4501, 0.5822], ["Zn", 0.3647, 0.7148, 0.4816], ["O", 0.9324, 0.3814, 0.5647], ["Sc", 0.2582, 0.9733, 0.7304], ["O", 0.608, 0.2712, 0.4514], ["O", 0.5257, 0.0148, 0.3491], ["Zn", 0.0004, 0.1521, 0.8874], ["Zn", 0.5168, 0.8428, 0.3597], ["Sc", 0.8723, 0.9722, 0.3853], ["O", 0.7544, 0.1139, 0.7594], ["Sc", 0.1649, 0.824, 0.5439], ["Sc", 0.4032, 0.0877, 0.3092], ["Sc", 0.6855, 0.1893, 0.3891], ["Sc", 0.6432, 0.4749, 0.827], ["O", 0.1294, 0.5783, 0.644], ["O", 0.4935, 0.7604, 0.6587], ["O", 0.0122, 0.5987, 0.3685], ["O", 0.79, 0.845, 0.725], ["O", 0.1352, 0.8392, 0.4531], ["O", 0.4814, 0.6541, 0.313], ["O", 0.3896, 0.2679, 0.5743], ["O", 0.3284, 0.9606, 0.8331], ["O", 0.8792, 0.3413, 0.4508], ["Sc", 0.1502, 0.9794, 0.843], ["O", 0.5628, 0.1819, 0.2427], ["Sc", 0.8908, 0.1908, 0.6119], ["O", 0.8322, 0.506, 0.8815], ["O", 0.8937, 0.6502, 0.6832], ["Sc", 0.7171, 0.3604, 0.2788], ["O", 0.2972, 0.1429, 0.7811], ["Sc", 0.9345, 0.8624, 0.6599], ["O", 0.6649, 0.8088, 0.3845], ["O", 0.9886, 0.7143, 0.5823], ["Sc", 0.6134, 0.6885, 0.4582], ["Sc", 0.9724, 0.6959, 0.3016], ["Sc", 0.7655, 0.3532, 0.5122], ["O", 0.9733, 0.7936, 0.8782], ["O", 0.0043, 0.4762, 0.7752], ["O", 0.3061, 0.4052, 0.8393], ["O", 0.1549, 0.3353, 0.5172], ["O", 0.7751, 0.0768, 0.4226], ["O", 0.1805, 0.6407, 0.5142], ["Zn", 0.3432, 0.8032, 0.8066], ["O", 0.0126, 0.0849, 0.325], ["O", 0.6164, 0.54, 0.4048], ["O", 0.7505, 0.5575, 0.288], ["O", 0.9637, 0.5166, 0.2582], ["O", 0.8087, 0.6118, 0.785], ["Sc", 0.3026, 0.322, 0.7575], ["Sc", 0.1928, 0.0579, 0.4516], ["O", 0.8272, 0.7983, 0.4813], ["O", 0.5002, 0.2999, 0.8816], ["O", 0.8728, 0.5664, 0.481], ["Zn", 0.9181, 0.1, 0.7704], ["O", 0.863, 0.1079, 0.5312], ["Zn", 0.7051, 0.2391, 0.7166], ["O", 0.6982, 0.0469, 0.6418], ["O", 0.5187, 0.4801, 0.7665], ["Sc", 0.6264, 0.9207, 0.7168], ["O", 0.5586, 0.8169, 0.5124], ["Zn", 0.672, 0.0191, 0.5002], ["O", 0.3199, 0.0833, 0.3865], ["O", 0.209, 0.7636, 0.7369], ["O", 0.1547, 0.9929, 0.6663], ["O", 0.0526, 0.8667, 0.7732], ["Sc", 0.674, 0.6491, 0.3373], ["O", 0.5869, 0.5727, 0.6512], ["O", 0.4428, 0.965, 0.7014], ["O", 0.1579, 0.1226, 0.8958], ["O", 0.1099, 0.4228, 0.4062], ["Sc", 0.0183, 0.4339, 0.3297], ["O", 0.2906, 0.5197, 0.737], ["O", 0.88, 0.3426, 0.6738], ["Zn", 0.9261, 0.7298, 0.4306], ["O", 0.1842, 0.8656, 0.3091], ["Sc", 0.481, 0.3222, 0.4018], ["O", 0.9753, 0.049, 0.6186], ["O", 0.8193, 0.2867, 0.3254], ["Zn", 0.4685, 0.1962, 0.5163], ["Zn", 0.2428, 0.8486, 0.3836], ["O", 0.5736, 0.2787, 0.3391], ["Zn", 0.6991, 0.6229, 0.7172], ["Zn", 0.1014, 0.9851, 0.2837], ["O", 0.3534, 0.252, 0.471], ["O", 0.3609, 0.5439, 0.5846], ["O", 0.8898, 0.7872, 0.3587], ["Sc", 0.9988, 0.658, 0.7536], ["Sc", 0.5733, 0.7123, 0.59], ["Zn", 0.4734, 0.1498, 0.8166], ["H", 0.9015, 0.826, 0.2166], ["H", 0.4262, 0.62, 0.2793], ["H", 0.0127, 0.528, 0.2235], ["H", 0.534, 0.1615, 0.2042], ["H", 0.5288, 0.2703, 0.9147], ["H", 0.8446, 0.4632, 0.9147], ["H", 0.898, 0.6092, 0.884], ["H", 0.9454, 0.8091, 0.9145]]}, "structure_after_r2scan": {"lattice_angstrom": [[10.97, 0.0, 0.0], [-5.485, 9.5, 0.0], [0.0, 0.0, 23.945]], "sites_fractional": [["W", 0.1307, 0.6386, 0.0647], ["S", 0.7972, 0.3063, 0.9987], ["S", 0.7965, 0.3043, 0.1301], ["W", 0.295, 0.9701, 0.0633], ["S", 0.9643, 0.639, 0.0001], ["S", 0.9639, 0.6394, 0.1304], ["W", 0.1306, 0.1382, 0.0637], ["S", 0.7964, 0.8048, 0.9991], ["S", 0.796, 0.806, 0.1299], ["W", 0.2974, 0.4738, 0.0646], ["S", 0.9634, 0.1389, 0.9986], ["S", 0.9644, 0.1387, 0.1295], ["W", 0.4637, 0.8058, 0.064], ["S", 0.1304, 0.4726, 0.9986], ["S", 0.1299, 0.4717, 0.1303], ["W", 0.4645, 0.3058, 0.0641], ["S", 0.1284, 0.97, 0.9988], ["S", 0.1317, 0.9733, 0.1298], ["W", 0.6295, 0.6385, 0.0648], ["S", 0.299, 0.3083, 0.9994], ["S", 0.2971, 0.3054, 0.1295], ["W", 0.7964, 0.9723, 0.0641], ["S", 0.4641, 0.6392, 0.9986], ["S", 0.4633, 0.6396, 0.1303], ["W", 0.6304, 0.1384, 0.064], ["S", 0.2961, 0.8035, 0.9981], ["S", 0.2972, 0.806, 0.1299], ["W", 0.797, 0.472, 0.065], ["S", 0.4633, 0.1378, 0.9983], ["S", 0.4608, 0.1356, 0.1276], ["W", 0.9639, 0.8059, 0.0652], ["S", 0.6319, 0.4736, 0.9993], ["S", 0.6296, 0.4713, 0.1305], ["W", 0.9638, 0.3059, 0.0642], ["S", 0.6302, 0.972, 0.9983], ["S", 0.6302, 0.9726, 0.1298], ["Sc", 0.9212, 0.519, 0.6254], ["O", 0.335, 0.8858, 0.5955], ["O", 0.5905, 0.5758, 0.5294], ["Sc", 0.1979, 0.1739, 0.6209], ["O", 0.9303, 0.0033, 0.8321], ["Sc", 0.1495, 0.4531, 0.8239], ["O", 0.4021, 0.5611, 0.4546], ["O", 0.34, 0.7405, 0.3987], ["Zn", 0.3984, 0.5333, 0.671], ["O", 0.0888, 0.2617, 0.7567], ["Sc", 0.9399, 0.9735, 0.5347], ["O", 0.9806, 0.8358, 0.238], ["Zn", 0.3253, 0.2946, 0.8944], ["Sc", 0.3722, 0.4201, 0.5178], ["Sc", 0.4639, 0.6184, 0.8132], ["O", 0.5725, 0.2344, 0.6633], ["O", 0.2885, 0.1614, 0.2663], ["O", 0.1458, 0.0086, 0.5365], ["O", 0.9734, 0.3093, 0.8691], ["Zn", 0.8407, 0.2829, 0.8095], ["O", 0.2954, 0.6383, 0.8483], ["Sc", 0.3157, 0.7656, 0.6643], ["O", 0.1939, 0.4424, 0.2979], ["Sc", 0.1572, 0.4777, 0.5726], ["O", 0.0237, 0.074, 0.4465], ["Sc", 0.5388, 0.3773, 0.6308], ["Sc", 0.5292, 0.0578, 0.6214], ["Sc", 0.9945, 0.2458, 0.4631], ["Sc", 0.0839, 0.4101, 0.7029], ["O", 0.3454, 0.3183, 0.6752], ["Sc", 0.8368, 0.8018, 0.8143], ["Sc", 0.0436, 0.5531, 0.447], ["O", 0.6498, 0.6584, 0.8512], ["O", 0.5268, 0.8078, 0.7814], ["Sc", 0.8013, 0.6456, 0.5431], ["O", 0.6656, 0.2925, 0.7947], ["Sc", 0.2062, 0.2649, 0.3047], ["Sc", 0.317, 0.5294, 0.3759], ["O", 0.6057, 0.1376, 0.5413], ["O", 0.1073, 0.3168, 0.6329], ["O", 0.7971, 0.8047, 0.5899], ["O", 0.341, 0.3616, 0.3639], ["O", 0.7324, 0.4538, 0.5818], ["Zn", 0.3696, 0.7178, 0.4808], ["O", 0.9383, 0.3851, 0.5636], ["Sc", 0.2631, 0.9758, 0.731], ["O", 0.6122, 0.2729, 0.4514], ["O", 0.5384, 0.0218, 0.3443], ["Zn", 0.01, 0.1609, 0.8806], ["Zn", 0.5234, 0.8481, 0.3584], ["Sc", 0.8788, 0.976, 0.3849], ["O", 0.7635, 0.1155, 0.7572], ["Sc", 0.1698, 0.8273, 0.5427], ["Sc", 0.413, 0.0927, 0.3097], ["Sc", 0.695, 0.1964, 0.3886], ["Sc", 0.6503, 0.4752, 0.8262], ["O", 0.1337, 0.5792, 0.6443], ["O", 0.4953, 0.7596, 0.6589], ["O", 0.0188, 0.6053, 0.3683], ["O", 0.8082, 0.8618, 0.7243], ["O", 0.1407, 0.8414, 0.4521], ["O", 0.4875, 0.6579, 0.312], ["O", 0.394, 0.2695, 0.5739], ["O", 0.3345, 0.9622, 0.8319], ["O", 0.8828, 0.3444, 0.449], ["Sc", 0.1551, 0.9809, 0.8434], ["O", 0.5606, 0.2112, 0.2365], ["Sc", 0.8939, 0.1918, 0.6106], ["O", 0.8263, 0.5086, 0.888], ["O", 0.9014, 0.654, 0.6828], ["Sc", 0.7241, 0.3698, 0.279], ["O", 0.3005, 0.1444, 0.7827], ["Sc", 0.9423, 0.8649, 0.6569], ["O", 0.6703, 0.813, 0.384], ["O", 0.9936, 0.7198, 0.5822], ["Sc", 0.619, 0.6929, 0.4577], ["Sc", 0.9802, 0.7026, 0.3014], ["Sc", 0.7709, 0.3564, 0.5119], ["O", 0.9781, 0.7939, 0.8791], ["O", 0.0072, 0.4768, 0.7744], ["O", 0.3068, 0.4048, 0.8396], ["O", 0.1598, 0.3384, 0.5166], ["O", 0.7816, 0.0806, 0.4212], ["O", 0.1855, 0.6434, 0.514], ["Zn", 0.3517, 0.8055, 0.8051], ["O", 0.023, 0.0903, 0.325], ["O", 0.6225, 0.5453, 0.4042], ["O", 0.7584, 0.5653, 0.2869], ["O", 0.9708, 0.5234, 0.2582], ["O", 0.8141, 0.6156, 0.7839], ["Sc", 0.3048, 0.3224, 0.7571], ["Sc", 0.1987, 0.0615, 0.4511], ["O", 0.8325, 0.8014, 0.4798], ["O", 0.5036, 0.3021, 0.8814], ["O", 0.8787, 0.5699, 0.4809], ["Zn", 0.9217, 0.0792, 0.76], ["O", 0.8683, 0.1127, 0.5298], ["Zn", 0.7078, 0.2415, 0.7154], ["O", 0.7005, 0.0463, 0.64], ["O", 0.5219, 0.481, 0.7672], ["Sc", 0.6278, 0.924, 0.7156], ["O", 0.5633, 0.82, 0.5122], ["Zn", 0.6767, 0.0225, 0.4989], ["O", 0.3262, 0.0845, 0.3855], ["O", 0.216, 0.7664, 0.7366], ["O", 0.1602, 0.9979, 0.667], ["O", 0.0606, 0.8667, 0.7749], ["Sc", 0.6794, 0.6547, 0.3366], ["O", 0.5956, 0.5786, 0.6518], ["O", 0.4505, 0.9671, 0.7011], ["O", 0.1584, 0.1218, 0.8987], ["O", 0.1162, 0.429, 0.4057], ["Sc", 0.025, 0.4394, 0.3294], ["O", 0.2914, 0.5179, 0.7392], ["O", 0.8829, 0.3434, 0.6726], ["Zn", 0.932, 0.733, 0.4296], ["O", 0.1917, 0.8701, 0.3075], ["Sc", 0.4889, 0.3285, 0.4018], ["O", 0.9814, 0.0522, 0.6166], ["O", 0.8263, 0.2922, 0.3238], ["Zn", 0.4743, 0.1997, 0.5158], ["Zn", 0.2474, 0.8514, 0.3828], ["O", 0.5822, 0.2836, 0.3401], ["Zn", 0.7086, 0.6236, 0.7164], ["Zn", 0.1115, 0.9918, 0.2843], ["O", 0.3585, 0.2553, 0.4703], ["O", 0.3661, 0.544, 0.5853], ["O", 0.8953, 0.7922, 0.3577], ["Sc", 0.0059, 0.6603, 0.7531], ["Sc", 0.5786, 0.7159, 0.5895], ["Zn", 0.4798, 0.1516, 0.8166], ["H", 0.8945, 0.8307, 0.2262], ["H", 0.4294, 0.621, 0.2791], ["H", 0.0242, 0.5324, 0.2251], ["H", 0.4891, 0.2298, 0.222], ["H", 0.5425, 0.282, 0.9139], ["H", 0.8781, 0.459, 0.8921], ["H", 0.8958, 0.6112, 0.8864], ["H", 0.953, 0.8131, 0.9154]]}, "definitions": "The barrier for holes is the channel's valence edge less the insulator's, and that for electrons is the insulator's conduction edge less the channel's. By our own rule, the glass's valence edge passes over one filled level for every 20 anions, which in oxides usually puts it 0.2 to 0.7 eV under the highest, and with nitrogen can put it further. Its conduction edge passes over up to as many empty levels that are spread over fewer than ten atoms.", "run_times": ["r²SCAN and HSE06 on the channel in our DFT code, 2 runs (3 to 12 atoms): 22 to 28 s each on 16 vCPUs (AMD EPYC, Intel Xeon).", "melt, quench and vibrations of the glass with PET-MAD, 6 runs (115 atoms): 2,001 to 2,467 s each on 4 vCPUs (AMD EPYC).", "r²SCAN relaxation of the glass in our DFT code, 6 runs (115 atoms): 135 to 514 s each on 16 vCPUs (AMD EPYC, Intel Xeon).", "levels of the glass in our DFT code, once with HSE06 and twice with dielectric-dependent PBE0, 6 runs (115 atoms): 299 to 653 s each on 16 vCPUs (AMD EPYC, Intel Xeon).", "melt and quench of the film with PET-MAD, 16 runs (139 atoms): 829 to 2,137 s each on 4 vCPUs (AMD EPYC, Intel Xeon).", "relaxation of the sheet on the film with PET-MAD and D3, 16 runs (175 atoms): 298 to 746 s each on 4 vCPUs (AMD EPYC, Intel Xeon).", "r²SCAN+rVV10 relaxation of the stack in our DFT code, 16 runs (175 atoms): 51 to 235 s each on 16 vCPUs (AMD EPYC, Intel Xeon)."]}